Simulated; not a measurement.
{"formula": "LaAuGa3", "space_group": "I4mm", "property": "electric field gradients and quadrupole couplings", "method": {"name": "r²SCAN", "program": "dft", "known_error": "These runs use's own PAW data, which differ from the ground state's."}, "notes": ["The gradients are for atoms at rest. Vzz is the tensor's principal value of largest size. A coupling is the size of eQVzz/h, for the isotope's tabulated quadrupole moment Q (Stone, IAEA, INDC(NDS)-0833, 2021). A site's number counts its element's sites in the structure's order.", "Spin–orbit coupling is left out, which can move the gradients at and beside Au. In our tests it moved some heavy elements' by next to nothing, and Bi's in Bi₂Se₃ by over half."], "caution": "Some of these results are doubtful; see the notes after them.", "values": {"sites": {"La": {"Vzz_1e21_V_per_m2": 6.38, "asymmetry": 0.0, "isotope": "139La", "quadrupole_coupling_size_MHz": 31.8, "highest_NQR_line_MHz": 6.81}, "Au": {"Vzz_1e21_V_per_m2": -3.56, "asymmetry": 0.0, "Vzz_axis": "along c (towards a neighbouring Ga)", "isotope": "197Au", "quadrupole_coupling_size_MHz": 47.1, "highest_NQR_line_MHz": 23.6}, "Ga1": {"Vzz_1e21_V_per_m2": -2.47, "asymmetry": 0.0, "isotope": "69Ga", "quadrupole_coupling_size_MHz": 10.2, "highest_NQR_line_MHz": 5.11}, "Ga2": {"Vzz_1e21_V_per_m2": 7.0, "asymmetry": 0.82, "isotope": "69Ga", "quadrupole_coupling_size_MHz": 28.9, "highest_NQR_line_MHz": 16.0}}}, "structure": {"cell": {"a": 4.38, "c": 10.706}, "sites": [["La", "2a", 0, 0, 0], ["Au", "2a", 0, 0, 0.3616], ["Ga", "2a", 0, 0, 0.5962], ["Ga", "4b", 0, 0.5, 0.2365]], "relaxed_in": "r²SCAN", "starting_structure": "a calculated one from the Alexandria database"}, "ground_state": {"method": "r²SCAN", "program": "dft", "energy_above_hull_meV_per_atom": 0, "magnetic_order": "none"}, "notes_on_the_results": {"notes": ["By Löwdin's projections in the DFT code, Au's d orbitals hold 9.50 electrons, and dxy + dx²−y² − (dxz + dyz)/2 − dz² is 0.00, with z along the axis of Vzz. These counts move charge from anions to cations, so they compare only between sites with like neighbours, and to about 0.03 electron. A positive imbalance makes Vzz more positive, but uneven p orbitals, which aren't counted, often outweigh it.", "The gradient at Au is less sure than the known error says. Those of linear gold(I) were 11 to 38% too small, and those of square-planar gold(III) up to 1.9 mm/s off, most of all where the measured one is near zero.", "At La, Ga1 and Ga2, a coarser mesh of k-points may change the gradient by up to a quarter, or by 0.04 × 10²¹ V/m² where it is small.", "Where the asymmetry is near 1, Vzz's sign and axis say little.", "The remaining notes are on the crystal's structure and ground state.", "Learned potentials relaxed some other structures of this formula and put them higher, and DFT didn't calculate them, so one may still be lower."]}, "run_times": {"this_property": ["r²SCAN single point with electric field gradients (5 atoms, 4,000 k-points): 96 s on 4 vCPUs (Intel Xeon).", "r²SCAN single point with electric field gradients on a coarser k-mesh as a check (5 atoms, 1,944 k-points): 26 s on 4 vCPUs (Intel Xeon).", "r²SCAN single point (5 atoms, 864 k-points): 16 s on 4 vCPUs (AMD EPYC).", "Together these used 9.2 vCPU-minutes."]}}